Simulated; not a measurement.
{"formula": "Cr4ZnGeC2", "space_group": "P-6m2", "property": "orbital make-up of the electronic states", "method": {"name": "r²SCAN, with Löwdin's projections of the states", "program": "our DFT code", "known_error": "In our tests on 61 crystals, our DFT code and VASP agreed within 0.05 eV on a centre and 1 point on a share nine times in ten, but another choice of orbitals often changes a share by 10 to 60% of itself, and typically moves a centre by 0.1 eV, or by 0.3 for an early metal's d and 0.7 for a metal's p."}, "notes": ["Our DFT code projects the states on free atoms' orbitals, made orthogonal by Löwdin's method, and our own script averages over energy, so counts and shares are approximate.", "A shell's centre is the mean energy of the middle 80% of its filled states, over all its element's atoms, and its marks are the means around their 10% and 90% points. Its count includes its share of the bonds, so a formally empty shell has one too.", "In our tests against measurement (in arXiv:1505.05245 and arXiv:2007.11150), r²SCAN put the d states of Zn and Cd 1.6 to 3.2 eV too high.", "Energies are from the Fermi level, and states are counted down to −17 eV. A shell may have gaps between its marks, so its centre is a mean and needn't be a level. Weight in a distant band can pull a mark far out, and the centre too.", "Densities of states are of both spins, and are converged to about 5%, except beside narrow peaks and in dips. Those at the Fermi level are averaged over about 0.1 eV, so beside a steep edge they take in its tail.", "The rest of the states lies in shells that aren't named, such as most elements' outer s, or in no orbital, as between the atoms. Most metals' empty p shells aren't projected on, so their neighbours' counts and shares take in part of that weight.", "The remaining notes are on the crystal's structure and ground state.", "r²SCAN puts the magnetic metals Cr, Fe and Co too low in energy beside many of their compounds, so one that has been made can seem unstable, most of all where that element is among its competing phases.", "r²SCAN can give a metal moments that are too large, or that the real one lacks, and can choose the wrong order."], "structure": {"cell": {"a": 2.988, "c": 12.426}, "sites": [["Cr", "2g", 0, 0, 0.3383], ["Cr", "2h", "1/3", "2/3", 0.1721], ["Zn", "1a", 0, 0, 0], ["Ge", "1d", "1/3", "2/3", 0.5], ["C", "2i", "2/3", "1/3", 0.2554]], "relaxed_in": "r²SCAN", "starting_structure": "a calculated one from the Open Quantum Materials Database"}, "values": {"filled_shells": {"Cr 3d": {"electrons_per_atom": 5.0, "centre_eV": -2.62, "lower_mark_eV": -6.3, "upper_mark_eV": -0.6}, "Zn 3d": {"electrons_per_atom": 10.0, "centre_eV": -7.07, "lower_mark_eV": -7.3, "upper_mark_eV": -6.8}, "Ge 4s": {"electrons_per_atom": 1.4, "centre_eV": -9.07, "lower_mark_eV": -11.8, "upper_mark_eV": -4.3}, "Ge 4p": {"electrons_per_atom": 2.8, "centre_eV": -3.91, "lower_mark_eV": null, "upper_mark_eV": -1.3}, "C 2p": {"electrons_per_atom": 3.4, "centre_eV": -4.6, "lower_mark_eV": -6.3, "upper_mark_eV": -2.1}}, "states_at_the_fermi_level_per_eV_per_atom": 0.44, "mean_states_per_eV_per_atom_in_ranges_from_the_fermi_level": {"−1.5 to 0 eV": 0.65, "−0.3 to 0 eV": 0.39, "0 to 0.3 eV": 0.58, "0 to 1.5 eV": 0.56}, "shares_at_the_fermi_level_percent": {"Cr 3d": 74, "Ge 4p": 12, "C 2p": 5, "Ge 4s": 1, "the rest": 8}, "states_at_the_fermi_level_per_eV_per_atom_of_its_element": {"Cr 3d": 0.64, "Zn 3d": 0.008, "Ge 4s": 0.042, "Ge 4p": 0.41, "C 2p": 0.088}}, "ground_state": {"method": "r²SCAN", "program": "our DFT code", "energy_above_hull_meV_per_atom": 47, "magnetic_order": "ferrimagnetic"}, "notes_on_the_results": {"notes": ["Part of Ge 4p lies far down, among the s bands, which pull its lower mark down to −8.7 eV, so that isn't given as a value.", "Within 1.5 eV of the Fermi level the density of states, per eV and atom and averaged over about 0.1 eV, is highest (0.85) at −0.60 eV. It stays above half of that from −2.63 to −0.33 eV, which reaches beyond those 1.5 eV. Within 1.5 eV of the Fermi level it is lowest (0.34) at +1.20 eV."]}, "run_times": {"this_property": ["Our DFT code, r²SCAN single point with density of states (8 atoms, 588 k-points, 3,750-point k-mesh for the density of states, spin-polarised): 38 s on 16 vCPUs (AMD EPYC)."]}}